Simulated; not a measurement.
{"formula": "ScTi2InC", "space_group": "P4/mmm", "property": "magnetic ground state among collinear orders", "method": {"name": "r²SCAN", "program": "dft", "known_error": "On metals with no moment on V to Ni or in an f shell in our tests, it told rightly whether a magnet has a net moment or is an antiferromagnet in 4 of 7, gave moments to 7 of 18 that have no magnetic order, and made weak magnets' moments several times too large. Its competing phases and elements may have used any of our builds. Put on one zero, their energies agreed within 0.13 meV per atom in nine of ten, but about one magnetic run in fifty ended in another state."}, "notes": ["The moments are spins alone, and a site's is that within a sphere whose radius is about 0.4 of its atom's shortest bond."], "caution": "Some of these results are doubtful; see the notes after them.", "values": {"magnetic_order": "antiferromagnetic", "kind_of_order_is_decided_in_this_method": true, "net_moment_μB_per_formula_unit": 0.0, "site_moments_μB": {"Ti": [0.23, -0.23]}, "list_of_orders": [{"order": "the ground state's order (spins opposed in none of the Ti–Ti pairs at 3.01 Å and all at 4.47 Å)", "energy_meV_per_magnetic_atom": -5.4}, {"order": "spins opposed in half of the Ti–Ti pairs at 3.01 Å and all at 4.47 Å", "energy_meV_per_magnetic_atom": -3.3}, {"order": "spins opposed in all of the Ti–Ti pairs at 3.01 Å and all at 4.47 Å", "energy_meV_per_magnetic_atom": -1.5}, {"order": "no moments", "energy_meV_per_magnetic_atom": 0}]}, "structure": {"cell": {"a": 4.263, "c": 4.479}, "sites": [["Sc", "1a", 0, 0, 0], ["Ti", "2e", 0, 0.5, 0.5], ["In", "1c", 0.5, 0.5, 0], ["C", "1b", 0, 0, 0.5]], "relaxed_in": "r²SCAN", "starting_structure": "a calculated one from the Alexandria database"}, "ground_state": {"method": "r²SCAN", "program": "dft", "energy_above_hull_meV_per_atom": 32}, "notes_on_the_results": {"notes": ["By their coarse meshes of k-points, the list's energies can be several meV off.", "Spins are parallel out to 4.26 Å, and opposed in all of the Ti–Ti pairs at 4.48 Å and in all at 5.40 Å. The spins form alternating (001) layers, 4.5 Å apart. Only some starts reach its moments, and DFT often gives such a metal moments that the real one lacks, so this one's may not be real.", "This is the lowest state found from eight collinear starts. The list's distances and energies, per Ti, are from rougher runs with fewer k-points, on the structure relaxed from parallel spins. With the two compared states relaxed and with the full k-points, this state lies 6.7 meV per Ti below the state without moments."]}}